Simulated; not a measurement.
{"formula": "Bi4InS7", "space_group": "Cm", "property": "surface energy and work function", "of": {"face": "(0 0 1)", "terminations": ["Bi, with S at 0.22 Å beneath it as cut", "S, with Bi at 0.60 Å beneath it as cut"]}, "method": {"name": "r²SCAN+rVV10 on a slab", "program": "dft", "known_error": "In our r²SCAN tests, work functions were 0.2 eV too low on average and up to 0.7 (37 faces of 16 crystals), and five elements' mean surface energies within 21% of measurement; compounds' are untested."}, "notes": ["The surface stress is rough: in our test on one face of a metal, it went from 0.8 to 1.9 N/m with the mesh and the thickness.", "The cut breaks 15.3 Bi–S (2.83 to 3.08 Å) bonds per nm², for the two new faces together.", "The slab's two sides differ, so its energy and stress are their means, and any pair of numbers is in the order of the terminations.", "The slab is bare and stoichiometric. A learned potential (PET-OMat) chose its cut and starting positions, from which r²SCAN+rVV10 relaxed it, with its middle held. A reconstruction may have been missed, and no other thickness was tried.", "The values leave out spin–orbit coupling."], "caution": "Some of these results are doubtful; see the notes after them.", "structure": {"cell": {"a": 13.053, "b": 4.005, "c": 11.845, "beta": 106.65}, "sites": [["Bi", "2a", 0, 0, 0], ["Bi", "2a", 0.1371, 0, 0.4356], ["Bi", "2a", 0.31, 0, 0.1662], ["Bi", "2a", 0.6808, 0, 0.7956], ["In", "2a", 0.8965, 0, 0.5655], ["S", "2a", 0.0381, 0, 0.7762], ["S", "2a", 0.2925, 0, 0.6407], ["S", "2a", 0.3421, 0, 0.9469], ["S", "2a", 0.5211, 0, 0.5226], ["S", "2a", 0.6606, 0, 0.0318], ["S", "2a", 0.7522, 0, 0.3614], ["S", "2a", 0.9603, 0, 0.2151]], "relaxed_in": "r²SCAN+rVV10", "starting_structure": "a calculated one from the Alexandria database", "slab": {"atoms": 12, "thickness_A": 11.3, "surface_cell": {"a": 4.01, "b": 6.83, "gamma": 107.1}}}, "values": {"mean_surface_energy_J_per_m2": 0.34, "work_function_eV": [3.9, 4.11], "mean_tensile_surface_stress_averaged_over_directions_N_per_m": 0.3, "outer_atoms_move_out_from_slab_middle_A": [{"Bi": -0.56}, {"S": -0.05}]}, "ground_state": {"method": "r²SCAN+rVV10", "program": "dft", "energy_above_hull_meV_per_atom": 76, "magnetic_order": "none"}, "notes_on_the_results": {"notes": ["The atoms of so soft a crystal can stay where the learned potential left them, with forces under the limit, so the outer atoms' moves are unsure.", "Another cut of this face gives 0.3 J/m², as the mean of its two sides.", "The remaining notes are on the crystal's structure and ground state.", "The crystal's relaxation moved far from the starting structure.", "The ground state's Fermi level lies about 0.6 eV above a gap of about 1.1 eV, with 1 electron between them for every 12 atoms."]}, "run_times": {"this_property": ["The learned potential PET-OMat, first guess at the structure, which DFT may not use (12 atoms): 9 s on 4 vCPUs (Intel Xeon).", "The learned potential PET-OMat, screening and relaxations of candidate slabs, 3 runs (at most 112 atoms): from 51 s (1 face) to 7.2 min (15 faces) on 16 vCPUs, summing to 9.3 min.", "r²SCAN+rVV10 relaxation in a fixed cell, 3 runs (cell with vacuum): from 4 s (12 atoms, 81 k-points, 7 steps) to 8 s (48 atoms, 20 k-points, 8 steps) on one H100 GPU, summing to 16 s.", "r²SCAN+rVV10 relaxation in a fixed cell, 2 runs (cell with vacuum): 1.9 min (72 atoms, 12 k-points, 11 steps) and 2.3 min (48 atoms, 20 k-points, 9 steps) on 16 vCPUs.", "r²SCAN+rVV10 single point, 6 runs: from 16 s (12 atoms, 112 k-points, cell with vacuum) to 75 s (48 atoms, 35 k-points, cell with vacuum) on 16 vCPUs, summing to 4.8 min.", "r²SCAN+rVV10 single point (12 atoms, 112 k-points, cell with vacuum): 68 s on 4 vCPUs (Intel Xeon 6975P-C).", "r²SCAN+rVV10 single point (24 atoms, 385 k-points): 6 s on one H100 GPU.", "r²SCAN+rVV10 single point with band energies, 2 runs (48 atoms, 35 k-points, bands at 14 k-points, cell with vacuum): 88 s to 1.7 min each on 16 vCPUs (Intel Xeon).", "Together these used 5.8 vCPU-hours and 23 s of an H100.", "These runs were for 5 cuts of its faces together."]}}